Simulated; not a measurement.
{"material": "amorphous Al₄₁Mg₃₇Si₂₂ oxide", "family": "silicate, aluminate and oxynitride glasses", "design": {"Al": 41, "Mg": 37, "Sr": 0, "La": 0, "Y": 0, "Sc": 0, "Ta": 0, "Ti": 0, "nitrogen": 0}, "nominal_atomic_percent": {"Al": 16.91, "Mg": 15.26, "Si": 9.07, "O": 58.76}, "method": "A learned potential (a NEP fitted to r²SCAN) cooled 16 melts of about 400 atoms from 3568 K at 7 K/ps in LAMMPS. Anions were kept from pairing in the melts, and any percentage of N in the name is of the anions. The densities and neighbours are the potential's, at 300 K, over the 16 that stayed amorphous. The mean coordination counts the anions around a cation, which lie within 2.4 Å of Al, 2.7 Å of Mg and 2.1 Å of Si. The neighbours are counted in the same way. The rest are means over small cells, which the potential quenched faster. r²SCAN in the DFT code relaxed the atoms without spin, in a cell whose volume the potential had set, and HSE06 was run on the result. A gap lies between a cell's highest filled and lowest empty levels at Γ, so tail and defect states count. The formation energy is from the elements' crystals and O₂ and N₂ molecules, with no correction. The quench is many orders of magnitude faster than any real melt's, and the glass has no hydrogen or pores, so a deposited film may be denser or lighter. This composition may crystallise or unmix when it is really melted.", "check_against_measurements": {"summary": "This method's density was compared with 56 measurements on bulk silicate, aluminate and oxynitride glasses, of which 23 were new after the potential's last refit. It was 4% low on average and 11% low at worst, in the only glass with Ta, and a change between two glasses was off by 3.7% (root mean square). Only one glass had Ti, and every one with nitrogen also had Mg, Sr, Sc, Y or La. The number density is the same quantity over the known mean mass, so it has the same errors. No deposited film was compared, and nor was any gap, formation energy or coordination number.", "properties": {"density": {"bar": "met", "least_change_taken_as_resolved": "8%"}, "number density": {"bar": "met", "least_change_taken_as_resolved": "8%"}}}, "density_g_per_cm3": {"mean": 2.745, "standard_error": 0.01}, "atoms_per_nm3": {"mean": 81.749, "standard_error": 0.285}, "mean_coordination": {"mean": 4.389, "standard_error": 0.013}, "formation_energy_ev_per_atom": {"mean": -2.998, "standard_error": 0.004}, "r2scan_gap_ev": {"mean": 4.083, "standard_error": 0.129}, "hse06_gap_ev": {"mean": 5.171, "standard_error": 0.133}, "each_glass_density_g_per_cm3": [2.706, 2.754, 2.711, 2.784, 2.776, 2.787, 2.702, 2.699, 2.794, 2.754, 2.736, 2.683, 2.794, 2.706, 2.765, 2.763], "neighbours": {"Al": {"O": {"number": 4.196, "distance_angstrom": 1.796}}, "Mg": {"O": {"number": 4.83, "distance_angstrom": 2.091}}, "Si": {"O": {"number": 4.005, "distance_angstrom": 1.636}}}, "small_cells": {"asked": 6, "relaxed": 6, "with_hse06": 6, "whose_relaxation_ended_early": 0, "with_crystalline_order": 0}, "run_times": ["a learned potential's quench at 7 K/ps in LAMMPS, 4 melts to a run, 4 runs (400 to 403 atoms): 4,160 to 4,257 s each on 4 vCPUs (AMD EPYC).", "a learned potential's quench of 6 small cells in LAMMPS (80 atoms): 305 s on 4 vCPUs (AMD EPYC).", "r²SCAN relaxation, 6 runs (78 to 82 atoms): 10 to 39 s each on 16 vCPUs (AMD EPYC, Intel Xeon).", "r²SCAN single point, 6 runs (78 to 82 atoms): 6 to 11 s each on 16 vCPUs (AMD EPYC, Intel Xeon).", "HSE06 single point, 6 runs (78 to 82 atoms): 19 to 22 s each on 16 vCPUs (AMD EPYC)."]}